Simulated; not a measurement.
{"formula": "MnAgZn2", "space_group": "P4/mmm", "property": "magnetic moments under pressure", "method": {"name": "r²SCAN, from cells of slightly less and more volume with the shape and atoms relaxed, at 0 K", "program": "dft", "known_error": "In our tests of r²SCAN on three strongly magnetic metals, the net moment's fall with pressure was within 12% of the measured one in two of them, but three times too small in YFe₂, and in 29 crystals whose d ln m/d ln V was 1 or more, another meta-GGA found no magnetic order in half, and typically differed by a factor of two in the rest."}, "notes": ["The remaining notes are on the crystal's structure and ground state.", "r²SCAN can give a metal moments that are too large, or that the real one lacks, and can choose the wrong order."], "values": {"log_moment_slope_with_log_volume": 0.46, "hydrostatic_bulk_modulus_GPa": 101}, "structure": {"cell": {"a": 2.85, "c": 7.378}, "sites": [["Mn", "1a", 0, 0, 0], ["Ag", "1b", 0, 0, 0.5], ["Zn", "2h", 0.5, 0.5, 0.2428]], "relaxed_in": "r²SCAN", "starting_structure": "a calculated one from the Alexandria database"}, "ground_state": {"method": "r²SCAN", "program": "dft", "energy_above_hull_meV_per_atom": 25, "magnetic_order": "antiferromagnetic"}, "notes_on_the_results": {"notes": ["With 2% less and more volume (steps of 0.02 in ln V), and the shape and atoms relaxed, in the same magnetic order, the pressure changes by +2.12 and −1.92 GPa, which is a bulk modulus of 101 GPa. Each 1% of volume changes a by 0.31% and c by 0.38%.", "The integral of the spin density's size, which is 1.07 μB per atom, changes by −0.93% when squeezed and by +0.90% when stretched, so d ln m/d ln V is 0.46."]}, "run_times": {"this_property": ["r²SCAN relaxation in a fixed cell, 7 runs (8 atoms, 864 k-points, spin-polarised): from 13 s (1 step) to 30 s (3 steps) on 16 vCPUs (AMD EPYC), summing to 2.2 min."]}}